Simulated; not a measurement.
{"formula": "La4AuAl3", "space_group": "P4/mmm", "property": "Mössbauer parameters", "of": {"nucleus": "197Au"}, "method": {"name": "r²SCAN", "program": "dft", "known_error": "Those of linear gold(I) were 11 to 38% too small, and those of square-planar gold(III) up to 1.9 mm/s off, most of all where the measured one is near zero."}, "notes": ["Spin–orbit coupling is left out, which can move the gradients at and beside Au. In our tests it moved some heavy elements' by next to nothing, and Bi's in Bi₂Se₃ by over half.", "The line was fitted to shifts from −1.47 to +2.45 mm/s, so one outside that range may be further off."], "values": {"sites": {"Au": {"isomer_shift_mm_per_s": null, "quadrupole_splitting_mm_per_s": -0.44, "Vzz_1e21_V_per_m2": -4.19, "asymmetry": 0, "Vzz_axis": "along c"}}}, "structure": {"cell": {"a": 3.702, "c": 16.027}, "sites": [["La", "2g", 0, 0, 0.1225], ["La", "2g", 0, 0, 0.3742], ["Au", "1c", 0.5, 0.5, 0], ["Al", "1d", 0.5, 0.5, 0.5], ["Al", "2h", 0.5, 0.5, 0.2467]], "relaxed_in": "r²SCAN", "starting_structure": "a guess, made by putting other elements into a known structure and scaling its cell"}, "ground_state": {"method": "r²SCAN", "program": "dft", "energy_above_hull_meV_per_atom": 92, "magnetic_order": "none"}, "notes_on_the_results": {"notes": ["The parameters are for atoms at rest. Velocities are for the γ ray of 77.3 keV. The splitting has the sign of eQVzz, for the ground level's tabulated quadrupole moment Q of +547 mb (Stone, IAEA, INDC(NDS)-0833, 2021).", "At Au the isomer shift comes out as +6.73 mm/s.", "By Löwdin's projections in the DFT code, Au's d orbitals hold 9.62 electrons, and dxy + dx²−y² − (dxz + dyz)/2 − dz² is −0.01, with z along the axis of Vzz. These counts move charge from anions to cations, so they compare only between sites with like neighbours, and to about 0.03 electron. A positive imbalance makes Vzz more positive, but uneven p orbitals, which aren't counted, often outweigh it.", "The isomer shift is against a source in Pt, from the density at the nucleus by a straight line that is fitted to the measured shifts of 12 sites. It misses those by nearly a fifth of their range, so the shift isn't given as a value."]}, "run_times": {"this_property": ["r²SCAN single point with electric field gradients (8 atoms, 1,936 k-points): 53 s on 4 vCPUs (Intel Xeon).", "r²SCAN single point with electric field gradients on a coarser k-mesh as a check (8 atoms, 864 k-points): 51 s on 4 vCPUs (Intel Xeon).", "r²SCAN single point (8 atoms, 507 k-points): 15 s on 4 vCPUs (AMD EPYC).", "Together these used 7.9 vCPU-minutes."]}}